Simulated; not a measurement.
{"formula": "Mg14CoZn", "space_group": "Amm2", "property": "relaxed structure and formation energy", "method": {"name": "r²SCAN", "program": "dft", "known_error": "On magnetic metals in our tests, it missed measured formation enthalpies by 0.08 eV per atom and volumes by 2% on average. Its competing phases and elements may have used any of our builds. Put on one zero, their energies agreed within 0.13 meV per atom in nine of ten, but about one magnetic run in fifty ended in another state."}, "notes": ["A learned potential took the relaxation's first steps, and DFT finished it. No distortion of lower symmetry was looked for, except any that an order of spins or orbitals brings, so the crystal may be unstable against one.", "The hull is built from a list of measured and predicted phases of these elements, in the same method. Most of those were relaxed by a learned potential and then loosely by DFT, which in a few left the potential's cell as it was.", "In our tests the cohesive energies of 22 transition metals missed by 0.4 eV per atom on average, and a compound carries its elements' errors in proportion.", "The states at the Fermi level are averaged over about 0.1 eV.", "A label such as Mg1 counts that element's sites, in the structure's order.", "The formation energy is relative to hcp Mg, ferromagnetic fcc Co (lower in r²SCAN than its usual form) and hcp Zn.", "The relaxed crystal is itself among the listed phases, one from the Materials Project.", "r²SCAN puts the magnetic metals Cr, Fe and Co too low in energy beside many of their compounds, so one that has been made can seem unstable, most of all where that element is among its competing phases. In our tests, the formation energies of CoSb, Co₂P, Zr₂Co, HfCo₂, FeGe, FeSi and Cr₃Si lay about 0.1 to 0.2 eV per atom above measured ones, but those of Pt's alloys with Cr or Fe (CrPt₃, FePt, FePt₃ and Fe₃Pt) lay about as far below.", "r²SCAN can give a metal moments that are too large, or that the real one lacks, and can choose the wrong order."], "caution": "Some of these results are doubtful; see the notes after them.", "values": {"formation_energy_eV_per_atom": 0.06, "energy_above_hull_meV_per_atom": 76, "cohesive_energy_eV_per_atom": 1.82, "band_gap_eV": 0.0, "states_at_fermi_level_per_eV_per_atom": 0.33, "unenhanced_sommerfeld_coefficient_mJ_per_K2_per_mol_of_atoms": 0.78, "density_g_per_cm3": 2.31, "volume_Å3_per_atom": 20.89, "magnetic_order": "ferromagnetic", "kind_of_order_is_decided_in_this_method": true, "net_moment_μB_per_formula_unit": 1.49, "dimensions_of_bonding": 3, "is_polar": true, "nearest_neighbours_Å": {"Mg–Co": 2.85, "Mg–Zn": 2.86, "Mg–Mg": 2.98}, "neighbours": {"Mg1, Mg2 and Mg5": "12 Mg at 3.06 to 3.29 Å [anticuboctahedron]", "Mg3": "11 Mg at 3.02 to 3.17 Å and 1 Zn at 3.06 Å [anticuboctahedron]", "Mg4": "1 Co at 2.98 Å and 11 Mg at 2.98 to 3.19 Å [anticuboctahedron]", "Mg6": "2 Co at 2.90 and 3.31 Å, 2 Zn at 2.95 and 3.25 Å and 8 Mg at 2.98 to 3.18 Å [anticuboctahedron]", "Mg7": "1 Co at 2.85 Å, 1 Zn at 2.86 Å and 10 Mg at 3.02 to 3.29 Å [anticuboctahedron]", "Co": "10 Mg at 2.85 to 3.31 Å and 2 Zn at 3.17 Å [anticuboctahedron]", "Zn": "10 Mg at 2.86 to 3.25 Å and 2 Co at 3.17 Å [anticuboctahedron]"}, "lowest_mixture_of_other_formulas": [{"formula": "Mg", "share_of_atoms": 0.812}, {"formula": "MgCoZn", "space_group": "Imma", "share_of_atoms": 0.188, "formation_energy_eV_per_atom": -0.087, "structure_is_from": "the Materials Project"}], "energy_above_that_mixture_meV_per_atom": 76}, "structure": {"cell": {"a": 9.903, "b": 6.333, "c": 10.658}, "sites": [["Mg", "2a", 0, 0, 0], ["Mg", "2a", 0, 0, 0.5], ["Mg", "4c", 0.2504, 0, 0.6717], ["Mg", "4c", 0.2552, 0, 0.1697], ["Mg", "4d", 0, 0.2492, 0.2541], ["Mg", "4e", 0.5, 0.2487, 0.2361], ["Mg", "8f", 0.2754, 0.2462, 0.9272], ["Co", "2b", 0.5, 0, 0.008], ["Zn", "2b", 0.5, 0, 0.5031]], "relaxed_in": "r²SCAN", "before_relaxation": {"source": "a calculated one from the Alexandria database", "space_group": "Amm2", "cell": {"a": 10.053, "b": 6.251, "c": 10.684}, "sites": [["Mg", "2a", 0, 0, 0], ["Mg", "2a", 0, 0, 0.4994], ["Mg", "4c", 0.248, 0, 0.6697], ["Mg", "4c", 0.2564, 0, 0.1675], ["Mg", "4d", 0, 0.2484, 0.2541], ["Mg", "4e", 0.5, 0.2485, 0.2321], ["Mg", "8f", 0.2798, 0.2434, 0.9254], ["Co", "2b", 0.5, 0, 0.0088], ["Zn", "2b", 0.5, 0, 0.5012]]}}, "notes_on_the_results": {"notes": ["Learned potentials relaxed some other structures of this formula and put them higher, and DFT didn't calculate them, so one may still be lower. The nearest is in space group P-6m2, and is estimated to lie about 10 meV per atom higher."]}, "run_times": {"relaxation_and_ground_state": ["The learned potential PET-OMat, first guess at the structure, which DFT may not use (16 atoms): 7 s on 4 vCPUs (AMD EPYC).", "r²SCAN single point, 2 runs (16 atoms): 20 s (108 k-points, light settings) and 34 s (32 k-points, spin-polarised) on 4 vCPUs (Intel Xeon).", "r²SCAN single point, 14 runs (spin-polarised): from 10 s (16 atoms, 144 k-points, light settings) to 4.0 min (32 atoms, 384 k-points) on 16 vCPUs, summing to 14 min.", "r²SCAN relaxation, 3 runs (spin-polarised): from 58 s (16 atoms, 120 k-points, 5 steps) to 3.2 min (32 atoms, 384 k-points, 4 steps) on 16 vCPUs, summing to 5.9 min.", "r²SCAN single point with band energies (16 atoms, 768 k-points, bands at 133 k-points, spin-polarised): 73 s on 16 vCPUs (AMD EPYC).", "Together these used 5.6 vCPU-hours."]}}